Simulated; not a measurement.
{"material": "amorphous Lu₀.₈Hf₀.₂O₁.₆ on monolayer WS₂", "family": "amorphous insulators on monolayer channels", "design": {"channel": "WS2", "host": "Lu", "guest": "Hf", "share": 0.2, "nitrogen": 0}, "what": "one periodic stack of amorphous Lu₀.₈Hf₀.₂O₁.₆ and monolayer WS₂, with two interfaces", "formula": "Hf8Lu32W12H8O68S24", "method": "A stack is periodic, with one perfect trigonal prismatic sheet of 12 formula units between the two faces of a film of the insulator. The film was melted and quenched alone by the learned potential PET-MAD, with every mass set to 25 u, and four hydrogens on each face, which extra anions balance (two H₂O in an oxide). Restraints kept it within 21 Å, the anions apart, and each hydrogen on an anion near its face. That potential, with D3's dispersion, laid the sheet on the film and set the stack's height. Then r²SCAN+rVV10 relaxed its atoms for up to about eight steps at Γ, and r²SCAN at one other k-point lined up the sheet and the film's middle by the potentials at their atoms. The insulator's edges are medians over 6 cells of the glass alone, which PET-MAD quenched and r²SCAN relaxed. They are from PBE0 with 1/ε∞ of exact exchange, in one snapshot of PET-MAD's zero-point and 300 K vibrations. The sheet is cut from the 2H crystal, as r²SCAN+rVV10 relaxes that. Its edges are the free sheet's in HSE06, each moved as spin–orbit coupling moves r²SCAN's. The code is our DFT code, but for the crystal, the spin–orbit shifts and the glass's ε∞, which are VASP's.", "check_against_measurements": {"summary": "This method failed its check, against 20 barriers for holes by photoemission on MoS₂ and WS₂ of one or more layers. A change of insulator was 1.31 eV off (root mean square), where 0.5 was allowed and predicting no change gives 1.28. The values were 1.0 eV off, and the worst, one each of TiO₂ and ZnO, 2.5 eV. Three changes of channel on silica were 0.95 eV off, against 0.57. Six conduction edges by internal photoemission were from 0.4 eV too low to 1.4 eV too high. These figures are from before hydrogen was tethered to the anions in the melt. The channel's gap, which the barrier for electrons subtracts, is unchecked, as are the density, the permittivity and the bonds.", "properties": {}}, "caveats": ["The barriers rest on the dipoles of the film's faces, which the potential and the assumed amount of hydrogen set, and the standard errors leave that out. The potential feels no long-range field, and nothing keeps a film unpolarised. So a stack's barriers are for the film's middle, between faces whose own can differ by 2 eV. An insulator that is grown on a sheet may meet it quite differently, and its screening of the sheet's gap isn't included.", "A stack has a gap if r²SCAN gives it over 0.3 eV at its one k-point. The others are averaged in, and the mean is unsound if they are the majority.", "By our own rule, a cell is partly crystallised if its cations' strongest Bragg peak is over half a perfect crystal's. Glassy ones have 0.15 to 0.4 of it, and some lie between.", "The hybrid's gaps of these glasses can miss those of real films by about 2 eV either way. Silica's is 9.9 eV against a measured 8.9 (Afanas'ev and Stesmans, 2000).", "The quick quench leaves defects in some films, such as molecules of water, or silicon with under four anions."], "this_stack": {"electron_barrier_ev": 2.45, "hole_barrier_ev": 1.274, "r2scan_gap_at_one_k_point_ev": 2.014}, "mean_of_all_stacks": {"electron_barrier_ev": 2.719, "hole_barrier_ev": 1.005, "percent_with_a_gap": 100.0}, "partly_crystallised": false, "strongest_bragg_peak_of_the_cations": 0.288, "closest_pair_across_without_hydrogen": {"atoms": "S–O", "angstrom": 2.73}, "hydrogens_on_no_anion": 0, "oxygens_with_two_or_more_hydrogens": 0, "quench_ps": 15.3, "structure_from_learned_potential": {"lattice_angstrom": [[10.97, 0.0, 0.0], [-5.485, 9.5, 0.0], [0.0, 0.0, 22.73]], "sites_fractional": [["W", 0.1795, 0.6645, 0.0733], ["S", 0.8458, 0.3301, 0.0049], ["S", 0.8451, 0.3325, 0.1419], ["W", 0.3451, 0.9973, 0.0748], ["S", 0.0123, 0.6656, 0.0045], ["S", 0.0108, 0.6658, 0.1397], ["W", 0.1798, 0.1645, 0.0752], ["S", 0.8463, 0.8335, 0.0048], ["S", 0.8445, 0.8313, 0.1427], ["W", 0.3453, 0.4979, 0.0727], ["S", 0.015, 0.1664, 0.0072], ["S", 0.012, 0.1659, 0.1438], ["W", 0.5099, 0.8303, 0.0737], ["S", 0.1778, 0.4974, 0.0043], ["S", 0.1811, 0.4992, 0.1416], ["W", 0.5131, 0.3315, 0.0737], ["S", 0.1803, 0.9994, 0.0059], ["S", 0.1787, 0.9974, 0.1435], ["W", 0.6797, 0.6648, 0.0727], ["S", 0.345, 0.3296, 0.0051], ["S", 0.3477, 0.3333, 0.1417], ["W", 0.8457, 0.998, 0.0742], ["S", 0.5118, 0.6651, 0.0042], ["S", 0.5127, 0.6635, 0.1407], ["W", 0.6784, 0.165, 0.074], ["S", 0.3441, 0.8309, 0.0052], ["S", 0.3442, 0.8294, 0.1432], ["W", 0.8439, 0.4972, 0.0726], ["S", 0.5118, 0.1633, 0.0059], ["S", 0.5133, 0.1658, 0.1433], ["W", 0.012, 0.8337, 0.0735], ["S", 0.6779, 0.4969, 0.0036], ["S", 0.6796, 0.4988, 0.1418], ["W", 0.0131, 0.3326, 0.0743], ["S", 0.6764, 0.9973, 0.0061], ["S", 0.6776, 0.9977, 0.1425], ["Lu", 0.4274, 0.3272, 0.6209], ["O", 0.2248, 0.6242, 0.6264], ["Lu", 0.1116, 0.8419, 0.8077], ["Lu", 0.996, 0.865, 0.6767], ["Hf", 0.9983, 0.4962, 0.3273], ["O", 0.6938, 0.1773, 0.8467], ["O", 0.7947, 0.4021, 0.7782], ["O", 0.5953, 0.5119, 0.7797], ["Lu", 0.1052, 0.2146, 0.7096], ["Lu", 0.4458, 0.7718, 0.5854], ["O", 0.1052, 0.7853, 0.5121], ["Lu", 0.8439, 0.3527, 0.489], ["O", 0.3964, 0.1198, 0.6226], ["O", 0.6389, 0.4693, 0.6405], ["O", 0.6138, 0.2361, 0.5258], ["O", 0.347, 0.6215, 0.5065], ["O", 0.1784, 0.8515, 0.6348], ["O", 0.856, 0.0408, 0.907], ["O", 0.5705, 0.7794, 0.8653], ["Lu", 0.7872, 0.0017, 0.4216], ["O", 0.9263, 0.0011, 0.4934], ["Lu", 0.5813, 0.2853, 0.8121], ["O", 0.1549, 0.6877, 0.8522], ["Lu", 0.6879, 0.9384, 0.6992], ["O", 0.0348, 0.5166, 0.2441], ["O", 0.7657, 0.7819, 0.4157], ["Lu", 0.1145, 0.2057, 0.3209], ["Lu", 0.6346, 0.1602, 0.3425], ["O", 0.1892, 0.6641, 0.3537], ["O", 0.7099, 0.6477, 0.3079], ["Lu", 0.5212, 0.3418, 0.4761], ["O", 0.3188, 0.3249, 0.6945], ["Lu", 0.6892, 0.735, 0.8018], ["O", 0.7576, 0.1709, 0.6865], ["O", 0.492, 0.9309, 0.6618], ["O", 0.0013, 0.4473, 0.5587], ["O", 0.8034, 0.1733, 0.5719], ["O", 0.4247, 0.0273, 0.3093], ["O", 0.764, 0.4917, 0.4651], ["O", 0.8942, 0.7439, 0.5934], ["O", 0.0607, 0.8908, 0.4141], ["O", 0.6066, 0.8901, 0.4866], ["Hf", 0.9761, 0.038, 0.8457], ["Lu", 0.2203, 0.4473, 0.5627], ["O", 0.2738, 0.5546, 0.7658], ["Lu", 0.2071, 0.497, 0.4219], ["Lu", 0.4909, 0.5624, 0.3166], ["Hf", 0.6682, 0.9933, 0.8744], ["O", 0.5232, 0.2105, 0.4032], ["O", 0.4891, 0.154, 0.7419], ["O", 0.2835, 0.8235, 0.7568], ["Lu", 0.5471, 0.6821, 0.4562], ["Lu", 0.1579, 0.1636, 0.4844], ["O", 0.923, 0.5058, 0.6581], ["Hf", 0.1162, 0.74, 0.421], ["O", 0.1725, 0.0019, 0.733], ["Lu", 0.4334, 0.5364, 0.7238], ["O", 0.926, 0.0192, 0.6782], ["O", 0.224, 0.2108, 0.395], ["O", 0.3547, 0.3441, 0.5366], ["Lu", 0.1349, 0.6016, 0.7163], ["O", 0.3236, 0.8901, 0.4172], ["Lu", 0.3745, 0.7397, 0.8194], ["O", 0.5283, 0.4835, 0.4059], ["O", 0.4639, 0.7197, 0.2681], ["O", 0.4183, 0.1967, 0.8763], ["O", 0.4274, 0.9454, 0.5498], ["O", 0.0777, 0.3715, 0.3477], ["O", 0.6823, 0.8615, 0.6095], ["O", 0.0272, 0.3669, 0.7138], ["Lu", 0.7287, 0.5148, 0.3735], ["O", 0.1161, 0.045, 0.5741], ["Lu", 0.9054, 0.0488, 0.583], ["O", 0.4526, 0.9363, 0.8735], ["Hf", 0.68, 0.6664, 0.6121], ["Lu", 0.7814, 0.5374, 0.718], ["O", 0.3294, 0.3577, 0.281], ["Lu", 0.5945, 0.118, 0.6049], ["Lu", 0.9067, 0.8374, 0.3384], ["O", 0.7853, 0.3769, 0.3281], ["O", 0.766, 0.9949, 0.7953], ["Lu", 0.4026, 0.8238, 0.333], ["Hf", 0.3452, 0.9894, 0.7014], ["O", 0.7604, 0.7316, 0.7003], ["Lu", 0.8509, 0.2441, 0.7765], ["O", 0.3217, 0.1003, 0.4845], ["O", 0.9125, 0.0351, 0.3438], ["O", 0.757, 0.1805, 0.4308], ["Hf", 0.2518, 0.9775, 0.5576], ["Lu", 0.5278, 0.0303, 0.4651], ["Hf", 0.9241, 0.3264, 0.6347], ["O", 0.4116, 0.6418, 0.3812], ["O", 0.035, 0.2049, 0.7977], ["O", 0.9516, 0.6574, 0.3566], ["Lu", 0.0462, 0.6482, 0.5885], ["O", 0.9967, 0.704, 0.7361], ["O", 0.1178, 0.3319, 0.4851], ["O", 0.9102, 0.8412, 0.8186], ["O", 0.0307, 0.5271, 0.4392], ["O", 0.5399, 0.7582, 0.7485], ["O", 0.5988, 0.9595, 0.3715], ["O", 0.4612, 0.5796, 0.6268], ["Lu", 0.3022, 0.065, 0.377], ["O", 0.1527, 0.0295, 0.8644], ["Lu", 0.8848, 0.7843, 0.492], ["O", 0.135, 0.0077, 0.2997], ["O", 0.6636, 0.6503, 0.5251], ["O", 0.068, 0.2642, 0.6166], ["H", 0.015, 0.5723, 0.2171], ["H", 0.1785, 0.9993, 0.2643], ["H", 0.339, 0.3473, 0.2391], ["H", 0.4945, 0.745, 0.2282], ["H", 0.4324, 0.0128, 0.8765], ["H", 0.11, 0.6359, 0.8873], ["H", 0.2554, 0.1034, 0.87], ["H", 0.4283, 0.2213, 0.9173]]}, "structure_after_r2scan": {"lattice_angstrom": [[10.97, 0.0, 0.0], [-5.485, 9.5, 0.0], [0.0, 0.0, 22.73]], "sites_fractional": [["W", 0.1806, 0.6269, 0.0736], ["S", 0.8484, 0.2929, 0.0044], ["S", 0.8466, 0.2931, 0.1421], ["W", 0.3477, 0.9597, 0.0739], ["S", 0.0146, 0.6274, 0.0036], ["S", 0.0138, 0.6304, 0.1406], ["W", 0.1817, 0.1265, 0.0748], ["S", 0.8472, 0.7955, 0.0033], ["S", 0.8479, 0.794, 0.1419], ["W", 0.3474, 0.4606, 0.0739], ["S", 0.0179, 0.1282, 0.0062], ["S", 0.014, 0.1267, 0.1436], ["W", 0.5118, 0.7918, 0.0743], ["S", 0.1808, 0.4602, 0.0046], ["S", 0.1815, 0.4614, 0.1432], ["W", 0.5155, 0.2939, 0.0737], ["S", 0.1833, 0.9624, 0.0044], ["S", 0.1803, 0.9584, 0.143], ["W", 0.6813, 0.6273, 0.0728], ["S", 0.3469, 0.2934, 0.0055], ["S", 0.3494, 0.2942, 0.1427], ["W", 0.8476, 0.9609, 0.0733], ["S", 0.513, 0.6265, 0.0044], ["S", 0.5152, 0.6256, 0.1426], ["W", 0.6802, 0.1269, 0.0736], ["S", 0.3468, 0.7927, 0.0047], ["S", 0.3458, 0.7926, 0.1434], ["W", 0.8475, 0.4604, 0.0728], ["S", 0.5141, 0.1264, 0.0047], ["S", 0.5145, 0.1272, 0.1431], ["W", 0.0143, 0.7954, 0.0722], ["S", 0.6807, 0.46, 0.0037], ["S", 0.6822, 0.4614, 0.1423], ["W", 0.0151, 0.2941, 0.0742], ["S", 0.6765, 0.958, 0.0055], ["S", 0.6804, 0.9599, 0.1427], ["Lu", 0.4272, 0.3352, 0.6228], ["O", 0.2251, 0.6352, 0.6268], ["Lu", 0.1091, 0.8567, 0.8072], ["Lu", 0.9941, 0.8767, 0.6746], ["Hf", 0.0041, 0.5124, 0.3286], ["O", 0.6881, 0.1871, 0.8439], ["O", 0.7925, 0.4144, 0.7771], ["O", 0.5909, 0.5204, 0.7794], ["Lu", 0.1022, 0.2214, 0.7087], ["Lu", 0.4443, 0.7836, 0.5862], ["O", 0.1037, 0.7955, 0.5105], ["Lu", 0.8436, 0.3685, 0.4889], ["O", 0.3945, 0.1283, 0.6219], ["O", 0.6382, 0.4804, 0.6403], ["O", 0.6161, 0.2531, 0.5258], ["O", 0.3471, 0.6298, 0.5076], ["O", 0.1783, 0.8604, 0.6348], ["O", 0.8563, 0.0641, 0.9074], ["O", 0.5701, 0.7911, 0.866], ["Lu", 0.7902, 0.0172, 0.4221], ["O", 0.9252, 0.0065, 0.4939], ["Lu", 0.5789, 0.3, 0.8092], ["O", 0.1557, 0.7068, 0.8537], ["Lu", 0.6865, 0.9462, 0.6991], ["O", 0.0133, 0.4925, 0.2422], ["O", 0.7653, 0.7959, 0.4154], ["Lu", 0.1173, 0.2205, 0.322], ["Lu", 0.6395, 0.1779, 0.3435], ["O", 0.1834, 0.7015, 0.3399], ["O", 0.7065, 0.6579, 0.3079], ["Lu", 0.5217, 0.3598, 0.4779], ["O", 0.3164, 0.3373, 0.6949], ["Lu", 0.6872, 0.7428, 0.8024], ["O", 0.7566, 0.1815, 0.6854], ["O", 0.491, 0.9421, 0.6621], ["O", 0.0034, 0.46, 0.5576], ["O", 0.8029, 0.1869, 0.5704], ["O", 0.4289, 0.0481, 0.3094], ["O", 0.7713, 0.5152, 0.4657], ["O", 0.8901, 0.7521, 0.5923], ["O", 0.0682, 0.9094, 0.4125], ["O", 0.6094, 0.9065, 0.4862], ["Hf", 0.9717, 0.0519, 0.8457], ["Lu", 0.2254, 0.4575, 0.5664], ["O", 0.2705, 0.5683, 0.7667], ["Lu", 0.2074, 0.4964, 0.4266], ["Lu", 0.4882, 0.5765, 0.3181], ["Hf", 0.6674, 0.0065, 0.8724], ["O", 0.5283, 0.2335, 0.4031], ["O", 0.4862, 0.168, 0.7393], ["O", 0.2824, 0.8375, 0.7576], ["Lu", 0.5457, 0.6987, 0.4555], ["Lu", 0.1543, 0.1684, 0.4854], ["O", 0.9228, 0.5187, 0.6572], ["Hf", 0.1211, 0.7576, 0.4181], ["O", 0.1693, 0.0147, 0.7317], ["Lu", 0.4289, 0.5483, 0.724], ["O", 0.9216, 0.0278, 0.6773], ["O", 0.2259, 0.2288, 0.3967], ["O", 0.3543, 0.3529, 0.5389], ["Lu", 0.1333, 0.6152, 0.7154], ["O", 0.3288, 0.9052, 0.4165], ["Lu", 0.3729, 0.7529, 0.8196], ["O", 0.5263, 0.5009, 0.4065], ["O", 0.4785, 0.7433, 0.267], ["O", 0.4189, 0.2071, 0.8757], ["O", 0.4274, 0.9572, 0.5495], ["O", 0.0887, 0.3921, 0.3477], ["O", 0.6793, 0.8709, 0.609], ["O", 0.0264, 0.3796, 0.7131], ["Lu", 0.7248, 0.5223, 0.3729], ["O", 0.1148, 0.0531, 0.5757], ["Lu", 0.8996, 0.0575, 0.5817], ["O", 0.4521, 0.9485, 0.876], ["Hf", 0.6759, 0.6757, 0.6115], ["Lu", 0.7826, 0.5506, 0.7166], ["O", 0.3315, 0.373, 0.2798], ["Lu", 0.5951, 0.13, 0.6053], ["Lu", 0.9071, 0.8494, 0.3398], ["O", 0.7904, 0.3928, 0.3263], ["O", 0.7662, 0.0063, 0.7953], ["Lu", 0.4054, 0.8417, 0.332], ["Hf", 0.3426, 0.9993, 0.7004], ["O", 0.7566, 0.7436, 0.7006], ["Lu", 0.8486, 0.2557, 0.7741], ["O", 0.3239, 0.1124, 0.4846], ["O", 0.916, 0.0501, 0.3442], ["O", 0.7618, 0.1989, 0.4302], ["Hf", 0.2508, 0.9873, 0.5571], ["Lu", 0.528, 0.0447, 0.4657], ["Hf", 0.9239, 0.3385, 0.6337], ["O", 0.4016, 0.6556, 0.3813], ["O", 0.033, 0.2169, 0.7969], ["O", 0.9442, 0.6678, 0.3601], ["Lu", 0.047, 0.6602, 0.5871], ["O", 0.9951, 0.7174, 0.7362], ["O", 0.115, 0.3364, 0.4894], ["O", 0.9066, 0.8529, 0.8208], ["O", 0.0413, 0.5423, 0.4335], ["O", 0.5373, 0.7701, 0.7499], ["O", 0.6032, 0.9761, 0.3713], ["O", 0.4579, 0.5897, 0.6272], ["Lu", 0.3051, 0.0819, 0.3776], ["O", 0.149, 0.0442, 0.8655], ["Lu", 0.8775, 0.7814, 0.4914], ["O", 0.1406, 0.0274, 0.2991], ["O", 0.6549, 0.656, 0.5247], ["O", 0.0653, 0.2736, 0.6172], ["H", 0.9208, 0.452, 0.225], ["H", 0.1903, 0.014, 0.2671], ["H", 0.3556, 0.3427, 0.244], ["H", 0.5486, 0.7942, 0.2375], ["H", 0.4343, 0.027, 0.8775], ["H", 0.1061, 0.6516, 0.8875], ["H", 0.2522, 0.1155, 0.8699], ["H", 0.426, 0.2395, 0.9155]]}, "definitions": "The barrier for holes is the channel's valence edge less the insulator's, and that for electrons is the insulator's conduction edge less the channel's. By our own rule, the glass's valence edge passes over one filled level for every 20 anions, which in oxides usually puts it 0.2 to 0.7 eV under the highest, and with nitrogen can put it further. Its conduction edge passes over up to as many empty levels that are spread over fewer than ten atoms.", "run_times": ["r²SCAN and HSE06 on the channel in our DFT code, 2 runs (3 to 12 atoms): 22 to 28 s each on 16 vCPUs (AMD EPYC, Intel Xeon).", "melt, quench and vibrations of the glass with PET-MAD, 6 runs (104 atoms): 2,492 to 2,646 s each on 4 vCPUs (AMD EPYC).", "r²SCAN relaxation of the glass in our DFT code, 6 runs (104 atoms): 141 to 782 s each on 16 vCPUs (AMD EPYC, Intel Xeon).", "levels of the glass in our DFT code, once with HSE06 and twice with dielectric-dependent PBE0, 6 runs (104 atoms): 577 to 1,160 s each on 16 vCPUs (AMD EPYC, Intel Xeon).", "melt and quench of the film with PET-MAD, 16 runs (116 atoms): 1,221 to 2,185 s each on 4 vCPUs (AMD EPYC, Intel Xeon).", "relaxation of the sheet on the film with PET-MAD and D3, 16 runs (152 atoms): 418 to 865 s each on 4 vCPUs (AMD EPYC).", "r²SCAN+rVV10 relaxation of the stack in our DFT code, 15 runs (152 atoms): 86 to 176 s each on 16 vCPUs (AMD EPYC).", "r²SCAN+rVV10 relaxation of the stack in our DFT code, with no result as it stopped with an error, 2 runs: 186 to 272 s each on 16 vCPUs (AMD EPYC)."]}